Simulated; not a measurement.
{"material": "amorphous AlNdO₃ on 4H-SiC", "family": "amorphous insulators on GaN and silicon carbide", "design": {"channel": "4H-SiC", "host": "Al", "guest": "Nd", "share": 0.5, "nitrogen": 0}, "what": "one periodic stack of amorphous AlNdO₃ and 4H-SiC(0001), with two interfaces", "formula": "Al20Nd20C120H24O72Si120", "method": "Quenched from the melt with the learned potential PET-MAD, and partly relaxed in r²SCAN (our DFT code) with the channel's inner planes held. The barriers use this stack's line-up, HSE06 edges for the channel, and dielectric-dependent PBE0 edges for the vibrating glass. The channel is two mirrored halves, whose backs are capped with hydrogen and face each other across a gap.", "check_against_measurements": {"summary": "Barriers for holes were compared with 18 photoemission values from three groups, mostly of simple oxides on GaN. A change of insulator within one group's values was 0.63 eV off, against 1.03 eV for predicting no change, but among the metal oxides alone it was hardly better than predicting no change. Barriers for electrons failed the same check (1.6 eV off, no better than no change), and oxynitrides, the interface's own dipole and the other properties are unchecked.", "properties": {"barrier for holes": {"bar": "missed, with an error in a change of 0.63 eV, where 0.5 was allowed and predicting no change gives 1.03", "least_change_taken_as_resolved": "0.65 eV"}}, "failed": {"barrier for electrons": "an error in a change of 1.63 eV, against a bar of 0.50 and 1.60 for predicting no change"}}, "known_limit": "Against 12 measured cases on GaN and SiC, ten of this method's conduction edges were within about 0.8 eV, as often high as low. MgO's was about 3 eV too low, and that of an oxide of Al and Ti 1.5 eV too high. So a change in the barrier for electrons between insulators was no better than predicting none. Where our DFT code holds a lanthanide's 4f shell in the core, it uses pslibrary's PAW files with an added f projector. That projector was set by agreement with VASP, so a repeat in VASP isn't wholly independent.", "caveats": ["The learned potential treated Nd as La. DFT has Nd with its 4f shell in the core, so the edges leave out any 4f levels.", "By our own rule, a cell is partly crystallised if its cations' strongest Bragg peak is over half a perfect crystal's. Glassy ones have 0.15 to 0.4 of it, and some lie between.", "The hybrid's gaps of these glasses can miss those of real films by about 2 eV either way. Silica's is 9.9 eV against a measured 8.9 (Afanas'ev and Stesmans, 2000), and MgO's barriers on GaN are 2.3 eV for holes and 0.1 for electrons, against a measured 1.2 and 2.8 (Supardan and colleagues, 2019)."], "against_photoemission": "This very pair wasn't compared. In the check's Al₂O₃ on 4H-SiC, the insulator's conduction edge over the channel's valence edge is 0.82 eV below one group's measured value, and the barrier for holes is 0.71 eV above one group's measured value. In the check's Al₂Hf₂O₇ on 4H-SiC, the insulator's conduction edge over the channel's valence edge is 0.24 eV below one group's measured value, and the barrier for holes is 1.01 eV above one group's measured value. This design may miss by another amount.", "quench_ps": 13.8, "partly_crystallised": false, "strongest_bragg_peak_of_the_cations": 0.201, "barriers_ev": {"electrons": 0.721, "holes": 2.23}, "r2scan_gap_at_one_k_point_ev": 2.559, "largest_force_left_ev_angstrom": 0.125, "structure_from_learned_potential": {"lattice_angstrom": [[9.228, 5.328, 0.0], [-9.228, 5.328, 0.0], [0.0, 0.0, 46.325]], "sites_fractional": [["Si", 0.9963, 0.496, 0.5905], ["Si", 0.1609, 0.8252, 0.5916], ["Si", 0.0012, 0.0018, 0.5892], ["Si", 0.1697, 0.3357, 0.5914], ["Si", 0.3334, 0.6694, 0.5912], ["Si", 0.3338, 0.1634, 0.5909], ["Si", 0.5046, 0.5011, 0.5927], ["Si", 0.6675, 0.8396, 0.5937], ["Si", 0.5015, 0.0006, 0.5928], ["Si", 0.6643, 0.3364, 0.59], ["Si", 0.8337, 0.6663, 0.5925], ["Si", 0.8321, 0.1689, 0.5921], ["C", 0.1637, 0.6623, 0.5775], ["C", 0.3317, 0.9949, 0.579], ["C", 0.1691, 0.1687, 0.5772], ["C", 0.3369, 0.5019, 0.5789], ["C", 0.502, 0.8358, 0.5783], ["C", 0.4979, 0.3332, 0.5777], ["C", 0.6687, 0.6711, 0.5796], ["C", 0.8328, 0.0026, 0.5786], ["C", 0.6663, 0.1685, 0.5782], ["C", 0.8327, 0.5015, 0.5772], ["C", 0.9983, 0.8323, 0.578], ["C", 0.0003, 0.3317, 0.5784], ["Si", 0.1661, 0.6659, 0.537], ["Si", 0.3331, 0.9987, 0.5376], ["Si", 0.1674, 0.1674, 0.5368], ["Si", 0.3343, 0.5003, 0.5376], ["Si", 0.5007, 0.8339, 0.5375], ["Si", 0.4994, 0.3335, 0.537], ["Si", 0.667, 0.6679, 0.5379], ["Si", 0.8325, 0.0004, 0.5373], ["Si", 0.6665, 0.1667, 0.5373], ["Si", 0.8333, 0.5007, 0.5369], ["Si", 0.9995, 0.8326, 0.5371], ["Si", 0.9999, 0.3328, 0.5372], ["C", 0.1667, 0.5, 0.5237], ["C", 0.3333, 0.8333, 0.5237], ["C", 0.1667, 1.0, 0.5237], ["C", 0.3333, 0.3333, 0.5237], ["C", 0.5, 0.6667, 0.5237], ["C", 0.5, 0.1667, 0.5237], ["C", 0.6667, 0.5, 0.5237], ["C", 0.8333, 0.8333, 0.5237], ["C", 0.6667, 1.0, 0.5237], ["C", 0.8333, 0.3333, 0.5237], ["C", 0.0, 0.6667, 0.5237], ["C", 0.0, 0.1667, 0.5237], ["Si", 0.1667, 0.5, 0.4829], ["Si", 0.3333, 0.8333, 0.4829], ["Si", 0.1667, 1.0, 0.4829], ["Si", 0.3333, 0.3333, 0.4829], ["Si", 0.5, 0.6667, 0.4829], ["Si", 0.5, 0.1667, 0.4829], ["Si", 0.6667, 0.5, 0.4829], ["Si", 0.8333, 0.8333, 0.4829], ["Si", 0.6667, 1.0, 0.4829], ["Si", 0.8333, 0.3333, 0.4829], ["Si", 0.0, 0.6667, 0.4829], ["Si", 0.0, 0.1667, 0.4829], ["C", 0.1667, 0.6667, 0.4692], ["C", 0.3333, 0.0, 0.4692], ["C", 0.1667, 0.1667, 0.4692], ["C", 0.3333, 0.5, 0.4692], ["C", 0.5, 0.8333, 0.4692], ["C", 0.5, 0.3333, 0.4692], ["C", 0.6667, 0.6667, 0.4692], ["C", 0.8333, 0.0, 0.4692], ["C", 0.6667, 0.1667, 0.4692], ["C", 0.8333, 0.5, 0.4692], ["C", 0.0, 0.8333, 0.4692], ["C", 0.0, 0.3333, 0.4692], ["Si", 0.1667, 0.6667, 0.4285], ["Si", 0.3333, 0.0, 0.4285], ["Si", 0.1667, 0.1667, 0.4285], ["Si", 0.3333, 0.5, 0.4285], ["Si", 0.5, 0.8333, 0.4285], ["Si", 0.5, 0.3333, 0.4285], ["Si", 0.6667, 0.6667, 0.4285], ["Si", 0.8333, 0.0, 0.4285], ["Si", 0.6667, 0.1667, 0.4285], ["Si", 0.8333, 0.5, 0.4285], ["Si", 0.0, 0.8333, 0.4285], ["Si", 0.0, 0.3333, 0.4285], ["C", 1.0, 0.5, 0.415], ["C", 0.1667, 0.8333, 0.415], ["C", 0.0, 0.0, 0.415], ["C", 0.1667, 0.3333, 0.415], ["C", 0.3333, 0.6667, 0.415], ["C", 0.3333, 0.1667, 0.415], ["C", 0.5, 0.5, 0.415], ["C", 0.6667, 0.8333, 0.415], ["C", 0.5, 1.0, 0.415], ["C", 0.6667, 0.3333, 0.415], ["C", 0.8333, 0.6667, 0.415], ["C", 0.8333, 0.1667, 0.415], ["Si", 1.0, 0.5, 0.3742], ["Si", 0.1667, 0.8333, 0.3742], ["Si", 0.0, 0.0, 0.3742], ["Si", 0.1667, 0.3333, 0.3742], ["Si", 0.3333, 0.6667, 0.3742], ["Si", 0.3333, 0.1667, 0.3742], ["Si", 0.5, 0.5, 0.3742], ["Si", 0.6667, 0.8333, 0.3742], ["Si", 0.5, 1.0, 0.3742], ["Si", 0.6667, 0.3333, 0.3742], ["Si", 0.8333, 0.6667, 0.3742], ["Si", 0.8333, 0.1667, 0.3742], ["C", 0.1667, 0.6667, 0.3605], ["C", 0.3333, 0.0, 0.3605], ["C", 0.1667, 0.1667, 0.3605], ["C", 0.3333, 0.5, 0.3605], ["C", 0.5, 0.8333, 0.3605], ["C", 0.5, 0.3333, 0.3605], ["C", 0.6667, 0.6667, 0.3605], ["C", 0.8333, 0.0, 0.3605], ["C", 0.6667, 0.1667, 0.3605], ["C", 0.8333, 0.5, 0.3605], ["C", 0.0, 0.8333, 0.3605], ["C", 0.0, 0.3333, 0.3605], ["H", 0.1667, 0.6667, 0.3374], ["H", 0.3333, 0.0, 0.3374], ["H", 0.1667, 0.1667, 0.3374], ["H", 0.3333, 0.5, 0.3374], ["H", 0.5, 0.8333, 0.3374], ["H", 0.5, 0.3333, 0.3374], ["H", 0.6667, 0.6667, 0.3374], ["H", 0.8333, 0.0, 0.3374], ["H", 0.6667, 0.1667, 0.3374], ["H", 0.8333, 0.5, 0.3374], ["H", 0.0, 0.8333, 0.3374], ["H", 0.0, 0.3333, 0.3374], ["Si", 0.0029, 0.504, 0.0015], ["Si", 0.1728, 0.8363, 0.998], ["Si", 0.0017, 0.0027, 0.9981], ["Si", 0.1706, 0.3342, 0.9999], ["Si", 0.3345, 0.6694, 0.9983], ["Si", 0.3368, 0.1686, 0.9992], ["Si", 0.5018, 0.5032, 0.0002], ["Si", 0.6642, 0.8363, 0.9995], ["Si", 0.5007, 0.0018, 0.9992], ["Si", 0.6699, 0.3375, 0.9996], ["Si", 0.8342, 0.6732, 0.0003], ["Si", 0.8292, 0.1607, 0.0006], ["C", 0.1692, 0.6688, 0.0133], ["C", 0.3358, 0.0031, 0.0129], ["C", 0.1689, 0.1679, 0.0129], ["C", 0.3342, 0.5027, 0.013], ["C", 0.4985, 0.835, 0.0135], ["C", 0.5028, 0.3361, 0.0131], ["C", 0.6665, 0.6702, 0.0131], ["C", 0.8342, 0.9988, 0.0136], ["C", 0.6666, 0.1688, 0.013], ["C", 0.8351, 0.504, 0.0138], ["C", 0.0045, 0.8372, 0.0121], ["C", 0.0004, 0.3323, 0.0121], ["Si", 0.1676, 0.6676, 0.0542], ["Si", 0.3337, 0.0004, 0.0539], ["Si", 0.167, 0.1666, 0.054], ["Si", 0.3335, 0.5008, 0.0541], ["Si", 0.4994, 0.8335, 0.0541], ["Si", 0.5005, 0.3336, 0.0542], ["Si", 0.6665, 0.6674, 0.0542], ["Si", 0.8335, 0.9994, 0.0543], ["Si", 0.6661, 0.1667, 0.0542], ["Si", 0.8334, 0.5008, 0.0545], ["Si", 0.0012, 0.8343, 0.0536], ["Si", 0.0002, 0.3329, 0.0541], ["C", 0.1667, 0.5, 0.0678], ["C", 0.3333, 0.8333, 0.0678], ["C", 0.1667, 1.0, 0.0678], ["C", 0.3333, 0.3333, 0.0678], ["C", 0.5, 0.6667, 0.0678], ["C", 0.5, 0.1667, 0.0678], ["C", 0.6667, 0.5, 0.0678], ["C", 0.8333, 0.8333, 0.0678], ["C", 0.6667, 1.0, 0.0678], ["C", 0.8333, 0.3333, 0.0678], ["C", 0.0, 0.6667, 0.0678], ["C", 0.0, 0.1667, 0.0678], ["Si", 0.1667, 0.5, 0.1087], ["Si", 0.3333, 0.8333, 0.1087], ["Si", 0.1667, 1.0, 0.1087], ["Si", 0.3333, 0.3333, 0.1087], ["Si", 0.5, 0.6667, 0.1087], ["Si", 0.5, 0.1667, 0.1087], ["Si", 0.6667, 0.5, 0.1087], ["Si", 0.8333, 0.8333, 0.1087], ["Si", 0.6667, 1.0, 0.1087], ["Si", 0.8333, 0.3333, 0.1087], ["Si", 0.0, 0.6667, 0.1087], ["Si", 0.0, 0.1667, 0.1087], ["C", 0.1667, 0.6667, 0.1223], ["C", 0.3333, 0.0, 0.1223], ["C", 0.1667, 0.1667, 0.1223], ["C", 0.3333, 0.5, 0.1223], ["C", 0.5, 0.8333, 0.1223], ["C", 0.5, 0.3333, 0.1223], ["C", 0.6667, 0.6667, 0.1223], ["C", 0.8333, 0.0, 0.1223], ["C", 0.6667, 0.1667, 0.1223], ["C", 0.8333, 0.5, 0.1223], ["C", 0.0, 0.8333, 0.1223], ["C", 0.0, 0.3333, 0.1223], ["Si", 0.1667, 0.6667, 0.1631], ["Si", 0.3333, 0.0, 0.1631], ["Si", 0.1667, 0.1667, 0.1631], ["Si", 0.3333, 0.5, 0.1631], ["Si", 0.5, 0.8333, 0.1631], ["Si", 0.5, 0.3333, 0.1631], ["Si", 0.6667, 0.6667, 0.1631], ["Si", 0.8333, 0.0, 0.1631], ["Si", 0.6667, 0.1667, 0.1631], ["Si", 0.8333, 0.5, 0.1631], ["Si", 0.0, 0.8333, 0.1631], ["Si", 0.0, 0.3333, 0.1631], ["C", 1.0, 0.5, 0.1765], ["C", 0.1667, 0.8333, 0.1765], ["C", 0.0, 0.0, 0.1765], ["C", 0.1667, 0.3333, 0.1765], ["C", 0.3333, 0.6667, 0.1765], ["C", 0.3333, 0.1667, 0.1765], ["C", 0.5, 0.5, 0.1765], ["C", 0.6667, 0.8333, 0.1765], ["C", 0.5, 1.0, 0.1765], ["C", 0.6667, 0.3333, 0.1765], ["C", 0.8333, 0.6667, 0.1765], ["C", 0.8333, 0.1667, 0.1765], ["Si", 1.0, 0.5, 0.2174], ["Si", 0.1667, 0.8333, 0.2174], ["Si", 0.0, 0.0, 0.2174], ["Si", 0.1667, 0.3333, 0.2174], ["Si", 0.3333, 0.6667, 0.2174], ["Si", 0.3333, 0.1667, 0.2174], ["Si", 0.5, 0.5, 0.2174], ["Si", 0.6667, 0.8333, 0.2174], ["Si", 0.5, 1.0, 0.2174], ["Si", 0.6667, 0.3333, 0.2174], ["Si", 0.8333, 0.6667, 0.2174], ["Si", 0.8333, 0.1667, 0.2174], ["C", 0.1667, 0.6667, 0.231], ["C", 0.3333, 0.0, 0.231], ["C", 0.1667, 0.1667, 0.231], ["C", 0.3333, 0.5, 0.231], ["C", 0.5, 0.8333, 0.231], ["C", 0.5, 0.3333, 0.231], ["C", 0.6667, 0.6667, 0.231], ["C", 0.8333, 0.0, 0.231], ["C", 0.6667, 0.1667, 0.231], ["C", 0.8333, 0.5, 0.231], ["C", 0.0, 0.8333, 0.231], ["C", 0.0, 0.3333, 0.231], ["H", 0.1667, 0.6667, 0.2541], ["H", 0.3333, 0.0, 0.2541], ["H", 0.1667, 0.1667, 0.2541], ["H", 0.3333, 0.5, 0.2541], ["H", 0.5, 0.8333, 0.2541], ["H", 0.5, 0.3333, 0.2541], ["H", 0.6667, 0.6667, 0.2541], ["H", 0.8333, 0.0, 0.2541], ["H", 0.6667, 0.1667, 0.2541], ["H", 0.8333, 0.5, 0.2541], ["H", 0.0, 0.8333, 0.2541], ["H", 0.0, 0.3333, 0.2541], ["O", 0.3333, 0.6769, 0.6258], ["Nd", 0.8292, 0.0784, 0.8751], ["O", 0.8185, 0.1775, 0.6285], ["Nd", 0.0651, 0.3537, 0.6818], ["O", 0.8327, 0.0353, 0.7848], ["Al", 0.6568, 0.4286, 0.7517], ["O", 0.7142, 0.7829, 0.8253], ["O", 0.5042, 0.8714, 0.9197], ["O", 0.6905, 0.358, 0.9637], ["O", 0.9605, 0.6836, 0.8635], ["O", 0.5056, 0.8709, 0.6756], ["O", 0.135, 0.6152, 0.6731], ["Nd", 0.0013, 0.64, 0.7179], ["O", 0.3067, 0.112, 0.8272], ["O", 0.3215, 0.1541, 0.6262], ["O", 0.7886, 0.9453, 0.9185], ["Nd", 0.3764, 0.3105, 0.7948], ["Nd", 0.2985, 0.8874, 0.6669], ["O", 0.2518, 0.7961, 0.9069], ["O", 0.8362, 0.4854, 0.6684], ["O", 0.1987, 0.8392, 0.9635], ["Nd", 0.1671, 0.9487, 0.8791], ["O", 0.9889, 0.3298, 0.7891], ["O", 0.6272, 0.4038, 0.7891], ["O", 0.0568, 0.2093, 0.724], ["Nd", 0.1218, 0.5924, 0.8724], ["O", 0.6903, 0.6217, 0.8886], ["O", 0.5716, 0.9312, 0.8621], ["Al", 0.4242, 0.8913, 0.8866], ["O", 0.1834, 0.3351, 0.9635], ["O", 0.1828, 0.6516, 0.7804], ["O", 0.5477, 0.3655, 0.6805], ["O", 0.9718, 0.4768, 0.6261], ["Nd", 0.5437, 0.1328, 0.839], ["Nd", 0.8862, 0.8803, 0.6652], ["Al", 0.7967, 0.3298, 0.6451], ["O", 0.5034, 0.9965, 0.9633], ["O", 0.4887, 0.4952, 0.9645], ["O", 0.8368, 0.6572, 0.6285], ["Nd", 0.5893, 0.2781, 0.9115], ["O", 0.8584, 0.5095, 0.9154], ["Al", 0.1763, 0.1682, 0.6388], ["Nd", 0.9814, 0.318, 0.9349], ["O", 0.653, 0.8425, 0.9646], ["O", 0.1971, 0.5065, 0.8334], ["O", 0.3452, 0.0541, 0.7635], ["O", 0.5273, 0.5054, 0.6281], ["Nd", 0.3028, 0.6042, 0.739], ["O", 0.7835, 0.1939, 0.8345], ["Al", 0.9613, 0.9676, 0.9273], ["Nd", 0.7152, 0.5597, 0.8366], ["Nd", 0.1991, 0.8782, 0.8001], ["O", 0.6775, 0.6419, 0.6775], ["O", 0.8132, 0.141, 0.9654], ["Nd", 0.2619, 0.353, 0.872], ["O", 0.7692, 0.9973, 0.6859], ["O", 0.2975, 0.4564, 0.6959], ["O", 0.3902, 0.3663, 0.9134], ["Al", 0.6212, 0.59, 0.7148], ["O", 0.3731, 0.6086, 0.8816], ["O", 0.0387, 0.4522, 0.7246], ["O", 0.1735, 0.3257, 0.6273], ["O", 0.05, 0.3519, 0.8876], ["Al", 0.8728, 0.9232, 0.8088], ["O", 0.7336, 0.1644, 0.9147], ["O", 0.0267, 0.7821, 0.6774], ["O", 0.2712, 0.8126, 0.7229], ["O", 0.135, 0.1397, 0.6744], ["O", 0.0149, 0.0167, 0.6245], ["Al", 0.6702, 0.9997, 0.9411], ["O", 0.4575, 0.4696, 0.8332], ["Al", 0.4073, 0.9895, 0.7349], ["O", 0.1364, 0.7931, 0.6263], ["O", 0.5135, 0.0058, 0.6281], ["Al", 0.8473, 0.5237, 0.9527], ["Al", 0.6101, 0.8974, 0.7076], ["O", 0.983, 0.8526, 0.7989], ["Nd", 0.4655, 0.7046, 0.8362], ["O", 0.9931, 0.505, 0.9655], ["Al", 0.865, 0.6601, 0.8968], ["Al", 0.6675, 0.4953, 0.6536], ["Nd", 0.8654, 0.2011, 0.7455], ["Al", 0.9008, 0.1776, 0.8113], ["O", 0.6929, 0.3109, 0.7306], ["O", 0.5762, 0.9894, 0.7346], ["O", 0.9711, 0.0855, 0.8324], ["Nd", 0.5541, 0.6695, 0.9228], ["O", 0.6336, 0.3403, 0.8629], ["O", 0.3469, 0.1866, 0.9638], ["O", 0.5589, 0.7185, 0.7185], ["O", 0.2883, 0.4645, 0.7782], ["O", 0.7704, 0.6023, 0.7347], ["Nd", 0.2851, 0.2354, 0.714], ["Al", 0.5992, 0.2489, 0.6968], ["Al", 0.3386, 0.8288, 0.9439], ["O", 0.6667, 0.351, 0.6255], ["O", 0.2944, 0.8267, 0.8486], ["Al", 0.1537, 0.4881, 0.7968], ["O", 0.3355, 0.6773, 0.9626], ["O", 0.9775, 0.8249, 0.9129], ["Nd", 0.4452, 0.6265, 0.6604], ["O", 0.4205, 0.0961, 0.7035], ["O", 0.4983, 0.4323, 0.7375], ["O", 0.4271, 0.0647, 0.8861], ["O", 0.0774, 0.1002, 0.9001], ["Al", 0.6581, 0.0167, 0.6528], ["O", 0.0038, 0.012, 0.9632], ["Al", 0.0018, 0.6355, 0.6503], ["O", 0.6772, 0.8651, 0.6296], ["O", 0.6934, 0.1932, 0.6721], ["O", 0.8271, 0.6649, 0.9648], ["Al", 0.34, 0.3338, 0.9495]]}, "structure_after_r2scan": {"lattice_angstrom": [[9.228, 5.328, 0.0], [-9.228, 5.328, 0.0], [0.0, 0.0, 46.325]], "sites_fractional": [["Si", 0.9954, 0.4939, 0.5905], ["Si", 0.1608, 0.8238, 0.5916], ["Si", 0.0002, 0.9994, 0.5896], ["Si", 0.1681, 0.3336, 0.5921], ["Si", 0.333, 0.6675, 0.5923], ["Si", 0.333, 0.1619, 0.5915], ["Si", 0.5033, 0.4986, 0.593], ["Si", 0.667, 0.8372, 0.5939], ["Si", 0.5004, 0.9983, 0.5935], ["Si", 0.6633, 0.3341, 0.5905], ["Si", 0.8332, 0.6643, 0.5922], ["Si", 0.8313, 0.1664, 0.5924], ["C", 0.1638, 0.6608, 0.5777], ["C", 0.3315, 0.9941, 0.5793], ["C", 0.1679, 0.1669, 0.5775], ["C", 0.3356, 0.4999, 0.5795], ["C", 0.5011, 0.8338, 0.5787], ["C", 0.4974, 0.3313, 0.578], ["C", 0.6676, 0.6687, 0.5798], ["C", 0.8323, 0.0007, 0.5788], ["C", 0.6654, 0.1667, 0.5787], ["C", 0.8315, 0.4991, 0.5773], ["C", 0.9981, 0.8309, 0.578], ["C", 0.9996, 0.3298, 0.5786], ["Si", 0.1662, 0.6655, 0.5372], ["Si", 0.3331, 0.9985, 0.5378], ["Si", 0.1673, 0.1672, 0.537], ["Si", 0.334, 0.4999, 0.5379], ["Si", 0.5005, 0.8335, 0.5379], ["Si", 0.4993, 0.3331, 0.5372], ["Si", 0.6667, 0.6675, 0.538], ["Si", 0.8324, 0.0001, 0.5375], ["Si", 0.6662, 0.1663, 0.5376], ["Si", 0.833, 0.5002, 0.5369], ["Si", 0.9994, 0.8323, 0.5372], ["Si", 0.9999, 0.3323, 0.5374], ["C", 0.1667, 0.5, 0.5237], ["C", 0.3333, 0.8333, 0.5237], ["C", 0.1667, 1.0, 0.5237], ["C", 0.3333, 0.3333, 0.5237], ["C", 0.5, 0.6667, 0.5237], ["C", 0.5, 0.1667, 0.5237], ["C", 0.6667, 0.5, 0.5237], ["C", 0.8333, 0.8333, 0.5237], ["C", 0.6667, 1.0, 0.5237], ["C", 0.8333, 0.3333, 0.5237], ["C", 0.0, 0.6667, 0.5237], ["C", 0.0, 0.1667, 0.5237], ["Si", 0.1667, 0.5, 0.4829], ["Si", 0.3333, 0.8333, 0.4829], ["Si", 0.1667, 1.0, 0.4829], ["Si", 0.3333, 0.3333, 0.4829], ["Si", 0.5, 0.6667, 0.4829], ["Si", 0.5, 0.1667, 0.4829], ["Si", 0.6667, 0.5, 0.4829], ["Si", 0.8333, 0.8333, 0.4829], ["Si", 0.6667, 1.0, 0.4829], ["Si", 0.8333, 0.3333, 0.4829], ["Si", 0.0, 0.6667, 0.4829], ["Si", 0.0, 0.1667, 0.4829], ["C", 0.1667, 0.6667, 0.4692], ["C", 0.3333, 0.0, 0.4692], ["C", 0.1667, 0.1667, 0.4692], ["C", 0.3333, 0.5, 0.4692], ["C", 0.5, 0.8333, 0.4692], ["C", 0.5, 0.3333, 0.4692], ["C", 0.6667, 0.6667, 0.4692], ["C", 0.8333, 0.0, 0.4692], ["C", 0.6667, 0.1667, 0.4692], ["C", 0.8333, 0.5, 0.4692], ["C", 0.0, 0.8333, 0.4692], ["C", 0.0, 0.3333, 0.4692], ["Si", 0.1667, 0.6667, 0.4285], ["Si", 0.3333, 0.0, 0.4285], ["Si", 0.1667, 0.1667, 0.4285], ["Si", 0.3333, 0.5, 0.4285], ["Si", 0.5, 0.8333, 0.4285], ["Si", 0.5, 0.3333, 0.4285], ["Si", 0.6667, 0.6667, 0.4285], ["Si", 0.8333, 0.0, 0.4285], ["Si", 0.6667, 0.1667, 0.4285], ["Si", 0.8333, 0.5, 0.4285], ["Si", 0.0, 0.8333, 0.4285], ["Si", 0.0, 0.3333, 0.4285], ["C", 1.0, 0.5, 0.415], ["C", 0.1667, 0.8333, 0.415], ["C", 0.0, 0.0, 0.415], ["C", 0.1667, 0.3333, 0.415], ["C", 0.3333, 0.6667, 0.415], ["C", 0.3333, 0.1667, 0.415], ["C", 0.5, 0.5, 0.415], ["C", 0.6667, 0.8333, 0.415], ["C", 0.5, 1.0, 0.415], ["C", 0.6667, 0.3333, 0.415], ["C", 0.8333, 0.6667, 0.415], ["C", 0.8333, 0.1667, 0.415], ["Si", 1.0, 0.5, 0.3742], ["Si", 0.1667, 0.8333, 0.3742], ["Si", 0.0, 0.0, 0.3742], ["Si", 0.1667, 0.3333, 0.3742], ["Si", 0.3333, 0.6667, 0.3742], ["Si", 0.3333, 0.1667, 0.3742], ["Si", 0.5, 0.5, 0.3742], ["Si", 0.6667, 0.8333, 0.3742], ["Si", 0.5, 1.0, 0.3742], ["Si", 0.6667, 0.3333, 0.3742], ["Si", 0.8333, 0.6667, 0.3742], ["Si", 0.8333, 0.1667, 0.3742], ["C", 0.1667, 0.6667, 0.3605], ["C", 0.3333, 0.0, 0.3605], ["C", 0.1667, 0.1667, 0.3605], ["C", 0.3333, 0.5, 0.3605], ["C", 0.5, 0.8333, 0.3605], ["C", 0.5, 0.3333, 0.3605], ["C", 0.6667, 0.6667, 0.3605], ["C", 0.8333, 0.0, 0.3605], ["C", 0.6667, 0.1667, 0.3605], ["C", 0.8333, 0.5, 0.3605], ["C", 0.0, 0.8333, 0.3605], ["C", 0.0, 0.3333, 0.3605], ["H", 0.1667, 0.6667, 0.3374], ["H", 0.3333, 0.0, 0.3374], ["H", 0.1667, 0.1667, 0.3374], ["H", 0.3333, 0.5, 0.3374], ["H", 0.5, 0.8333, 0.3374], ["H", 0.5, 0.3333, 0.3374], ["H", 0.6667, 0.6667, 0.3374], ["H", 0.8333, 0.0, 0.3374], ["H", 0.6667, 0.1667, 0.3374], ["H", 0.8333, 0.5, 0.3374], ["H", 0.0, 0.8333, 0.3374], ["H", 0.0, 0.3333, 0.3374], ["Si", 0.002, 0.5031, 0.0016], ["Si", 0.1721, 0.8355, 0.9982], ["Si", 0.0007, 0.0012, 0.998], ["Si", 0.1686, 0.3334, 0.9996], ["Si", 0.3338, 0.6682, 0.9987], ["Si", 0.3355, 0.1683, 0.9992], ["Si", 0.5007, 0.5026, 0.0], ["Si", 0.6635, 0.8348, 0.9995], ["Si", 0.4999, 0.0006, 0.9994], ["Si", 0.6675, 0.3352, 0.9999], ["Si", 0.8329, 0.6721, 0.0005], ["Si", 0.8286, 0.1597, 0.0006], ["C", 0.1682, 0.6677, 0.0135], ["C", 0.3351, 0.0029, 0.0129], ["C", 0.1674, 0.1671, 0.0128], ["C", 0.333, 0.5012, 0.013], ["C", 0.4982, 0.8342, 0.0137], ["C", 0.5017, 0.3356, 0.0132], ["C", 0.6655, 0.6691, 0.0132], ["C", 0.8335, 0.9978, 0.0136], ["C", 0.666, 0.1677, 0.0131], ["C", 0.8338, 0.5026, 0.0139], ["C", 0.0035, 0.836, 0.0121], ["C", 0.9994, 0.3318, 0.0121], ["Si", 0.1673, 0.6673, 0.0541], ["Si", 0.3336, 0.0005, 0.0538], ["Si", 0.1667, 0.1664, 0.0538], ["Si", 0.3332, 0.5004, 0.054], ["Si", 0.4993, 0.8333, 0.0541], ["Si", 0.5003, 0.3336, 0.0541], ["Si", 0.6662, 0.6672, 0.0542], ["Si", 0.8333, 0.999, 0.0541], ["Si", 0.6659, 0.1664, 0.0542], ["Si", 0.8332, 0.5006, 0.0545], ["Si", 0.0011, 0.8341, 0.0536], ["Si", 0.0001, 0.3326, 0.0541], ["C", 0.1667, 0.5, 0.0678], ["C", 0.3333, 0.8333, 0.0678], ["C", 0.1667, 1.0, 0.0678], ["C", 0.3333, 0.3333, 0.0678], ["C", 0.5, 0.6667, 0.0678], ["C", 0.5, 0.1667, 0.0678], ["C", 0.6667, 0.5, 0.0678], ["C", 0.8333, 0.8333, 0.0678], ["C", 0.6667, 1.0, 0.0678], ["C", 0.8333, 0.3333, 0.0678], ["C", 0.0, 0.6667, 0.0678], ["C", 0.0, 0.1667, 0.0678], ["Si", 0.1667, 0.5, 0.1087], ["Si", 0.3333, 0.8333, 0.1087], ["Si", 0.1667, 1.0, 0.1087], ["Si", 0.3333, 0.3333, 0.1087], ["Si", 0.5, 0.6667, 0.1087], ["Si", 0.5, 0.1667, 0.1087], ["Si", 0.6667, 0.5, 0.1087], ["Si", 0.8333, 0.8333, 0.1087], ["Si", 0.6667, 1.0, 0.1087], ["Si", 0.8333, 0.3333, 0.1087], ["Si", 0.0, 0.6667, 0.1087], ["Si", 0.0, 0.1667, 0.1087], ["C", 0.1667, 0.6667, 0.1223], ["C", 0.3333, 0.0, 0.1223], ["C", 0.1667, 0.1667, 0.1223], ["C", 0.3333, 0.5, 0.1223], ["C", 0.5, 0.8333, 0.1223], ["C", 0.5, 0.3333, 0.1223], ["C", 0.6667, 0.6667, 0.1223], ["C", 0.8333, 0.0, 0.1223], ["C", 0.6667, 0.1667, 0.1223], ["C", 0.8333, 0.5, 0.1223], ["C", 0.0, 0.8333, 0.1223], ["C", 0.0, 0.3333, 0.1223], ["Si", 0.1667, 0.6667, 0.1631], ["Si", 0.3333, 0.0, 0.1631], ["Si", 0.1667, 0.1667, 0.1631], ["Si", 0.3333, 0.5, 0.1631], ["Si", 0.5, 0.8333, 0.1631], ["Si", 0.5, 0.3333, 0.1631], ["Si", 0.6667, 0.6667, 0.1631], ["Si", 0.8333, 0.0, 0.1631], ["Si", 0.6667, 0.1667, 0.1631], ["Si", 0.8333, 0.5, 0.1631], ["Si", 0.0, 0.8333, 0.1631], ["Si", 0.0, 0.3333, 0.1631], ["C", 1.0, 0.5, 0.1765], ["C", 0.1667, 0.8333, 0.1765], ["C", 0.0, 0.0, 0.1765], ["C", 0.1667, 0.3333, 0.1765], ["C", 0.3333, 0.6667, 0.1765], ["C", 0.3333, 0.1667, 0.1765], ["C", 0.5, 0.5, 0.1765], ["C", 0.6667, 0.8333, 0.1765], ["C", 0.5, 1.0, 0.1765], ["C", 0.6667, 0.3333, 0.1765], ["C", 0.8333, 0.6667, 0.1765], ["C", 0.8333, 0.1667, 0.1765], ["Si", 1.0, 0.5, 0.2174], ["Si", 0.1667, 0.8333, 0.2174], ["Si", 0.0, 0.0, 0.2174], ["Si", 0.1667, 0.3333, 0.2174], ["Si", 0.3333, 0.6667, 0.2174], ["Si", 0.3333, 0.1667, 0.2174], ["Si", 0.5, 0.5, 0.2174], ["Si", 0.6667, 0.8333, 0.2174], ["Si", 0.5, 1.0, 0.2174], ["Si", 0.6667, 0.3333, 0.2174], ["Si", 0.8333, 0.6667, 0.2174], ["Si", 0.8333, 0.1667, 0.2174], ["C", 0.1667, 0.6667, 0.231], ["C", 0.3333, 0.0, 0.231], ["C", 0.1667, 0.1667, 0.231], ["C", 0.3333, 0.5, 0.231], ["C", 0.5, 0.8333, 0.231], ["C", 0.5, 0.3333, 0.231], ["C", 0.6667, 0.6667, 0.231], ["C", 0.8333, 0.0, 0.231], ["C", 0.6667, 0.1667, 0.231], ["C", 0.8333, 0.5, 0.231], ["C", 0.0, 0.8333, 0.231], ["C", 0.0, 0.3333, 0.231], ["H", 0.1667, 0.6667, 0.2541], ["H", 0.3333, 0.0, 0.2541], ["H", 0.1667, 0.1667, 0.2541], ["H", 0.3333, 0.5, 0.2541], ["H", 0.5, 0.8333, 0.2541], ["H", 0.5, 0.3333, 0.2541], ["H", 0.6667, 0.6667, 0.2541], ["H", 0.8333, 0.0, 0.2541], ["H", 0.6667, 0.1667, 0.2541], ["H", 0.8333, 0.5, 0.2541], ["H", 0.0, 0.8333, 0.2541], ["H", 0.0, 0.3333, 0.2541], ["O", 0.3337, 0.6741, 0.6269], ["Nd", 0.8319, 0.0819, 0.8758], ["O", 0.817, 0.1728, 0.629], ["Nd", 0.0754, 0.3422, 0.6829], ["O", 0.8373, 0.0387, 0.7859], ["Al", 0.6613, 0.4193, 0.7526], ["O", 0.7125, 0.7795, 0.8261], ["O", 0.5026, 0.8667, 0.9202], ["O", 0.6856, 0.3534, 0.964], ["O", 0.9609, 0.6739, 0.8652], ["O", 0.5027, 0.8578, 0.6758], ["O", 0.1288, 0.6065, 0.6724], ["Nd", 0.9946, 0.6243, 0.7141], ["O", 0.3356, 0.1144, 0.8213], ["O", 0.3209, 0.1543, 0.6267], ["O", 0.789, 0.9442, 0.9183], ["Nd", 0.3962, 0.3266, 0.794], ["Nd", 0.2943, 0.8668, 0.666], ["O", 0.248, 0.7872, 0.9075], ["O", 0.8356, 0.483, 0.6686], ["O", 0.1995, 0.8379, 0.9638], ["Nd", 0.1623, 0.9322, 0.8814], ["O", 0.9924, 0.334, 0.7905], ["O", 0.6423, 0.4143, 0.7907], ["O", 0.0611, 0.2008, 0.7256], ["Nd", 0.1271, 0.5901, 0.8726], ["O", 0.6918, 0.6263, 0.8896], ["O", 0.5769, 0.9311, 0.8636], ["Al", 0.4227, 0.8854, 0.8868], ["O", 0.1781, 0.3344, 0.963], ["O", 0.2036, 0.6622, 0.7823], ["O", 0.5617, 0.38, 0.6857], ["O", 0.9681, 0.4731, 0.6259], ["Nd", 0.545, 0.1328, 0.8425], ["Nd", 0.8806, 0.8726, 0.6641], ["Al", 0.7977, 0.3254, 0.6455], ["O", 0.5034, 0.9942, 0.9635], ["O", 0.4863, 0.4959, 0.9642], ["O", 0.837, 0.6537, 0.6284], ["Nd", 0.5869, 0.2744, 0.9127], ["O", 0.8475, 0.4983, 0.9163], ["Al", 0.1727, 0.1624, 0.6392], ["Nd", 0.9732, 0.3198, 0.9355], ["O", 0.6525, 0.8393, 0.9645], ["O", 0.2037, 0.5063, 0.8343], ["O", 0.319, 0.04, 0.7576], ["O", 0.5246, 0.5002, 0.6286], ["Nd", 0.3007, 0.5988, 0.7382], ["O", 0.7832, 0.1948, 0.8358], ["Al", 0.9604, 0.963, 0.9271], ["Nd", 0.7116, 0.5589, 0.8386], ["Nd", 0.2066, 0.8873, 0.7974], ["O", 0.6793, 0.6414, 0.6756], ["O", 0.8135, 0.1397, 0.9654], ["Nd", 0.2675, 0.3591, 0.8728], ["O", 0.7645, 0.983, 0.6868], ["O", 0.3037, 0.4468, 0.6958], ["O", 0.3919, 0.3666, 0.9134], ["Al", 0.6087, 0.5523, 0.7113], ["O", 0.3769, 0.6106, 0.8831], ["O", 0.0454, 0.4459, 0.7253], ["O", 0.1694, 0.3206, 0.6281], ["O", 0.0552, 0.3535, 0.8893], ["Al", 0.8734, 0.9229, 0.8102], ["O", 0.7334, 0.1636, 0.9149], ["O", 0.025, 0.7796, 0.6766], ["O", 0.2561, 0.7938, 0.7207], ["O", 0.1322, 0.1375, 0.6751], ["O", 0.0126, 0.0111, 0.625], ["Al", 0.6704, 0.9971, 0.9411], ["O", 0.4582, 0.4696, 0.8346], ["Al", 0.3927, 0.9707, 0.7321], ["O", 0.1365, 0.791, 0.6263], ["O", 0.5104, 0.0002, 0.629], ["Al", 0.8414, 0.5191, 0.9534], ["Al", 0.604, 0.8762, 0.708], ["O", 0.9899, 0.8572, 0.8022], ["Nd", 0.4674, 0.7047, 0.8379], ["O", 0.9894, 0.502, 0.9656], ["Al", 0.8624, 0.6526, 0.8977], ["Al", 0.6717, 0.4958, 0.6527], ["Nd", 0.8797, 0.2063, 0.7473], ["Al", 0.901, 0.1797, 0.8126], ["O", 0.6924, 0.2925, 0.7326], ["O", 0.5525, 0.9556, 0.7351], ["O", 0.9671, 0.0847, 0.8342], ["Nd", 0.5531, 0.6697, 0.9233], ["O", 0.6297, 0.3422, 0.8654], ["O", 0.3454, 0.1881, 0.9638], ["O", 0.5467, 0.6904, 0.7167], ["O", 0.2903, 0.462, 0.7779], ["O", 0.765, 0.5821, 0.7322], ["Nd", 0.2811, 0.2172, 0.7153], ["Al", 0.6007, 0.2415, 0.6981], ["Al", 0.3387, 0.8258, 0.9446], ["O", 0.6653, 0.3475, 0.6264], ["O", 0.3013, 0.8244, 0.8509], ["Al", 0.1629, 0.4919, 0.7973], ["O", 0.3353, 0.675, 0.9631], ["O", 0.9765, 0.8164, 0.9144], ["Nd", 0.4486, 0.6208, 0.6607], ["O", 0.4194, 0.0861, 0.7012], ["O", 0.4919, 0.4049, 0.7403], ["O", 0.4233, 0.0596, 0.8884], ["O", 0.0781, 0.0892, 0.8991], ["Al", 0.6552, 0.0082, 0.6534], ["O", 0.0021, 0.0075, 0.9632], ["Al", 0.9986, 0.6327, 0.6492], ["O", 0.6771, 0.8597, 0.63], ["O", 0.6955, 0.1901, 0.6729], ["O", 0.8239, 0.6615, 0.9652], ["Al", 0.3368, 0.334, 0.9493]]}, "definitions": "The barrier for holes is the channel's valence edge less the insulator's, and that for electrons is the insulator's conduction edge less the channel's. By our own rule, the glass's valence edge passes over one filled level for every 20 anions, which in oxides usually puts it 0.2 to 0.7 eV under the highest, and with nitrogen can put it further. Its conduction edge passes over up to as many empty levels that are spread over fewer than ten atoms.", "run_times": ["r²SCAN and HSE06 on the channel's crystal in our DFT code (8 atoms): 8 s on 16 vCPUs (Intel Xeon).", "melt, quench and vibrations of the glass with PET-MAD, 6 runs (105 atoms): 1,451 to 5,442 s each on 4 vCPUs (AMD EPYC, Intel Xeon).", "r²SCAN relaxation of the glass in our DFT code, 6 runs (105 atoms): 212 to 627 s each on 16 vCPUs (AMD EPYC, Intel Xeon).", "levels of the glass in our DFT code, once with HSE06 and twice with dielectric-dependent PBE0, 6 runs (105 atoms): 181 to 451 s each on 16 vCPUs (AMD EPYC).", "melt and quench of the insulator on the channel with PET-MAD, 10 runs (280 atoms): 834 to 1,718 s each on 16 vCPUs (AMD EPYC).", "r²SCAN relaxation of the stack in our DFT code, 10 runs (376 atoms): 220 to 692 s each on 16 vCPUs (AMD EPYC, Intel Xeon)."]}